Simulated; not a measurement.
{"formula": "C14H18CdO12S2", "space_group": "P-1", "property": "relaxed structure and formation energy", "method": {"name": "r²SCAN+rVV10", "program": "dft", "known_error": "On molecular and organic crystals with hydrogen in our tests, none with a Hubbard U, it put 14 formation energies 0.1 eV per atom below their measured enthalpies, and made volumes 5% too small, on average. Its competing phases and elements may have used one too. Put on one zero, their energies agreed within 0.13 meV per atom in nine of ten, but about one magnetic run in fifty ended in another state."}, "notes": ["The hull is built from a list of measured and predicted phases of these elements, in the same method. Most of those were relaxed by a learned potential and then loosely by DFT, which in a few left the potential's cell as it was.", "The formation energy leaves out zero-point energy, which matters with so much hydrogen.", "An organic compound can lie far above the hull and still keep, since its bonds change only over high barriers.", "The groups are judged by their atoms' distances, and leave out bonds to metals.", "A label such as H1 counts that element's sites, in the structure's order.", "Our list of phases has no other structure of this formula, so none was compared.", "The gap in r²SCAN+rVV10 is typically 20 to 30% too narrow, by our tests."], "values": {"formation_energy_eV_per_atom": -0.617, "energy_above_hull_meV_per_atom": 162, "cohesive_energy_eV_per_atom": 4.69, "band_gap_eV": 2.7, "gap_is_direct": false, "least_direct_gap_eV": 2.78, "density_g_per_cm3": 2.11, "volume_Å3_per_atom": 9.3, "magnetic_order": "none", "covalent_groups_of_non_metals_per_formula_unit": {"H2O": 4, "C7H5O4S": 2}, "dimensions_of_bonding": 1, "is_polar": false, "nearest_neighbours_Å": {"H–O": 0.98, "H–C": 1.08, "C–O": 1.23, "C–C": 1.38, "O–S": 1.51, "Cd–O": 2.27}, "neighbours": {"Cd": "6 O (2 at 2.27, 2 at 2.28 and 2 at 2.34 Å) [CdO₆ octahedron, angles 79 to 101°]", "H1, H3, H7 and H9": "1 O at 0.98 Å, facing 1 O at 1.76 to 1.93 Å (O–H···O 164 to 174°)", "H2, H4, H5 and H6": "1 C at 1.08 to 1.09 Å", "H8": "1 O at 1.01 Å, facing 1 O at 1.58 Å (O–H···O 165°)", "C1, C2, C3 and C4": "1 H at 1.08 to 1.09 Å and 2 C at 1.38 to 1.39 Å (C–C–C 119 to 121°)", "C5": "2 O at 1.23 and 1.32 Å (124° apart) and 1 C at 1.48 Å", "C6": "2 C at 1.39 Å (121° apart) and 1 S at 1.80 Å", "C7": "3 C (2 at 1.39 and 1 at 1.48 Å)", "O1": "2 H at 0.98 Å (110° apart) and 1 Cd at 2.28 Å", "O2 and O6": "1 S at 1.51 to 1.55 Å and 1 Cd at 2.27 to 2.34 Å (S–O–Cd 120 to 121°)", "O3": "1 C at 1.23 Å", "O4": "1 H at 1.01 Å and 1 C at 1.32 Å", "O5": "2 H at 0.98 Å (106° apart)", "S": "2 O at 1.51 and 1.55 Å (109° apart) and 1 C at 1.80 Å"}, "lowest_mixture_of_other_formulas": [{"formula": "H2O", "space_group": "R-3", "share_of_atoms": 0.575, "formation_energy_eV_per_atom": -1.067, "structure_is_from": "the Materials Project"}, {"formula": "C", "share_of_atoms": 0.266}, {"formula": "CO2", "space_group": "Pa-3", "share_of_atoms": 0.096, "formation_energy_eV_per_atom": -1.384, "structure_is_from": "the Materials Project"}, {"formula": "CdS", "space_group": "P6_3mc", "share_of_atoms": 0.043, "formation_energy_eV_per_atom": -0.786, "structure_is_from": "the Materials Project"}, {"formula": "S", "share_of_atoms": 0.021}], "energy_above_that_mixture_meV_per_atom": 162}, "measured": ["Measured at 295 K: a = 5.697 Å, b = 7.162 Å, c = 11.935 Å, α = 93.51°, β = 92.42° and γ = 105.53° (Wang et al., CrystEngComm, 2012; COD 7207812). The relaxed volume is 6.5% smaller. In the measured cell, the relaxed fractional coordinates put every atom but H within 0.26 Å of its measured place, and every H within 0.42 Å. A measured place of H is often rough, above all where it was found with X-rays, which hardly see H and put it too near the atom that it is bonded to.", "Measured: volume 9.94 Å³/atom (295 K, diffraction)."], "structure": {"cell": {"a": 5.673, "b": 6.899, "c": 11.709, "alpha": 94.99, "beta": 89.2, "gamma": 106.85}, "sites": [["Cd", "1a", 0, 0, 0], ["H", "2i", 0.0337, 0.6289, 0.8833], ["H", "2i", 0.0848, 0.7133, 0.2976], ["H", "2i", 0.1431, 0.2954, 0.1964], ["H", "2i", 0.1183, 0.6381, 0.5005], ["H", "2i", 0.0992, 0.1422, 0.5154], ["H", "2i", 0.1279, 0.0455, 0.7134], ["H", "2i", 0.3304, 0.4155, 0.9018], ["H", "2i", 0.3564, 0.6023, 0.7581], ["H", "2i", 0.4269, 0.646, 0.9443], ["C", "2i", 0.2625, 0.7465, 0.3397], ["C", "2i", 0.2816, 0.7023, 0.4519], ["C", "2i", 0.2759, 0.1697, 0.557], ["C", "2i", 0.2928, 0.1196, 0.6678], ["C", "2i", 0.4596, 0.2933, 0.3748], ["C", "2i", 0.4753, 0.8369, 0.2812], ["C", "2i", 0.5124, 0.745, 0.5042], ["O", "2i", 0.0842, 0.2924, 0.1178], ["O", "2i", 0.1902, 0.8342, 0.1103], ["O", "2i", 0.2572, 0.2486, 0.3271], ["O", "2i", 0.3307, 0.6243, 0.6754], ["O", "2i", 0.319, 0.5506, 0.8875], ["O", "2i", 0.3828, 0.1798, 0.9305], ["S", "2i", 0.4583, 0.9294, 0.1438]], "relaxed_in": "r²SCAN+rVV10", "before_relaxation": {"source": "a measured one from the Crystallography Open Database", "space_group": "P-1", "cell": {"a": 5.697, "b": 7.162, "c": 11.935, "alpha": 93.51, "beta": 92.42, "gamma": 105.53}, "sites": [["Cd", "1a", 0, 0, 0], ["H", "2i", 0.013, 0.656, 0.886], ["H", "2i", 0.1271, 0.7177, 0.282], ["H", "2i", 0.128, 0.262, 0.184], ["H", "2i", 0.1335, 0.6312, 0.4666], ["H", "2i", 0.1407, 0.139, 0.5052], ["H", "2i", 0.1478, 0.0466, 0.6879], ["H", "2i", 0.314, 0.431, 0.891], ["H", "2i", 0.3227, 0.6005, 0.7273], ["H", "2i", 0.4, 0.629, 0.925], ["C", "2i", 0.2738, 0.7474, 0.3252], ["C", "2i", 0.2776, 0.696, 0.436], ["C", "2i", 0.2885, 0.1655, 0.5473], ["C", "2i", 0.2913, 0.112, 0.657], ["C", "2i", 0.4852, 0.2986, 0.3792], ["C", "2i", 0.4865, 0.8418, 0.2802], ["C", "2i", 0.4968, 0.7417, 0.5005], ["O", "2i", 0.0898, 0.2777, 0.1165], ["O", "2i", 0.2258, 0.8421, 0.0979], ["O", "2i", 0.2947, 0.2545, 0.3235], ["O", "2i", 0.3025, 0.6164, 0.6604], ["O", "2i", 0.3067, 0.5443, 0.878], ["O", "2i", 0.3472, 0.1713, 0.9185], ["S", "2i", 0.4867, 0.9332, 0.1425]]}}, "notes_on_the_results": {"notes": ["DFT reaches this structure both by itself and after a learned potential has taken the relaxation's first steps. No distortion of lower symmetry was looked for, except any that an order of spins or orbitals brings, so the crystal may be unstable against one.", "Its volume ends 7% smaller than in the measured structure from which it began. The calculation leaves out thermal and zero-point expansion.", "The strongest bonds, judged by their lengths, form chains and separate H₂O groups, and the shortest contact between those is H–O at 1.58 Å. Between atoms other than H it is O–O at 2.57 Å.", "The formation energy is relative to hcp Cd, H₂ molecules, graphite, O₂ molecules and orthorhombic S₈.", "No moments survive from a start with parallel spins.", "The band gap is indirect, from the zone-boundary point k = (0.5, −0.5, 0.5) to the zone-boundary point k = (0.5, 0, 0). The least direct gap lies at the zone-boundary point k = (0.5, 0, 0). Here k is in the reciprocal axes of the conventional cell."]}, "run_times": {"relaxation_and_ground_state": ["The learned potential PET-MAD, first guess at the structure, which DFT may not use (47 atoms): 34 s on 4 vCPUs (AMD EPYC).", "r²SCAN+rVV10 single point, 2 runs (47 atoms, 24 k-points, spin-polarised): 13 to 17 s each on 16 vCPUs (AMD EPYC).", "r²SCAN+rVV10 relaxation, 4 runs (47 atoms): from 22 s (18 k-points, 11 steps) to 30 s (24 k-points, 14 steps) on 16 vCPUs (AMD EPYC), summing to 1.7 min.", "r²SCAN+rVV10 single point with band energies, 3 runs (47 atoms, 24 k-points): from 9 s (bands at 15 k-points) to 21 s (bands at 108 k-points) on 16 vCPUs (AMD EPYC), summing to 46 s.", "Together these used 49 vCPU-minutes."]}}